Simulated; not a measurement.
{"material": "amorphous SiO₂/largely crystalline HfO₂ with an oxide layer of 75% Ba and 25% Yb", "family": "dipole layers between amorphous silica and largely crystalline hafnia", "design": {"dopant": "Yb", "codopant": "Ba", "share": 75}, "added_cations_1e14_per_cm2": {"Ba": 5.44, "Yb": 1.81}, "method": "Learned potentials made this structure. NEP89 quenched the two films, and PET-MAD relaxed them, and then, with every mass set to 25 u, melted the middle of the stack at 5000 K, held it at 3200 K for 4.5 ps, cooled it to 1400 K in 9 ps and then to 100 K, and relaxed it. r²SCAN in VASP at 420 eV (PAW, Γ point, dipole correction) then relaxed it for up to 12 steps, towards 0.12 eV/Å. Atoms tagged 0 stayed where the potentials put them, and those tagged 2 moved as one body. A threshold shift is the vacuum step of a blank, which is the same stack with a layer of HfO₂, less this stack's. The learned potential is poor for open 4f shells, so it melted Lu in place of Yb, and only the DFT relaxation tells the two apart. There Yb is trivalent, with its 4f electrons held in the core, so their levels are left out of the gap. Our DFT code has no PAW file of Eu, Gd or Yb with 4f in the core, so VASP calculated these cells. The undoped ones are our DFT code's.", "check_against_measurements": "This method missed its check: for six elements, differences between mean shifts were 0.32 V off, where 0.25 was allowed and predicting no change gives 0.44. That supports a large change's direction, and not its size. The other quantities are unchecked. No measured shift was compared for Ba. No measured shift was compared for Yb.", "limits": "There is no silicon channel, gate metal or fixed charge, and the layer was put at the interface by hand. The potentials have no explicit long-range electrostatics. PET-MAD's energies favour large dipoles more than r²SCAN's do, so it probably exaggerates differences between layers. The slab's free faces can set its gap. The melt's height is fixed by an assumed volume for each oxide, which the added thickness mostly repeats.", "note": "This is one small glass. Its step scatters from glass to glass by 0.6 to 1.2 V, depending on the layer, so only the mean of many is a prediction. A state's shares are of its weight inside VASP's PAW spheres, and another division would give other shares.", "zero_of_the_shifts": "The blank only adds HfO₂ to HfO₂, which should shift nothing, yet its vacuum step lies 0.26 ± 0.05 V from that of the stack with no layer, for an unknown cause. So the zero of these shifts is unsure by about that much, and those from the blank were mostly more negative than the measured ones.", "threshold_shift_of_all_cells_V": {"mean": -1.179, "standard_error": 0.086, "cells": 127, "mean_from_the_stack_with_no_layer": -0.911}, "r2SCAN": {"vacuum_step_hafnia_less_silica_eV": -0.509, "slab_gap_eV": 3.808, "highest_filled_state_shares": {"Si": 0.0, "O": 0.94, "Hf": 0.0, "Ba": 0.04, "Yb": 0.02}, "lowest_empty_state_shares": {"Si": 0.0, "O": 0.14, "Hf": 0.85, "Ba": 0.0, "Yb": 0.0}, "threshold_shift_V": -1.465, "largest_force_left_eV_per_angstrom": 0.237, "dopants": {"Ba": {"effective_coordination_number": 5.14, "oxygen_bond_angstrom": 2.682, "share_of_its_oxygens_on_Si": 0.62, "share_of_its_oxygens_on_Hf": 0.42}, "Yb": {"effective_coordination_number": 4.74, "oxygen_bond_angstrom": 2.136, "share_of_its_oxygens_on_Si": 0.5, "share_of_its_oxygens_on_Hf": 0.4}}, "Si_O_Si_bridges": 43, "oxygens_on_one_Si": 11, "O_O_bonds": 0}, "structure_from_the_learned_potentials": {"cell_angstrom": [10.5, 10.5, 30.0], "elements": "Si Si O O O Si O Si Si O O Si O O Si O O O O O O Si O O Si Si Si Si O O O Si O O O O Si O Si O O O O O Si O O O Si O O Si O Si O O Si O O O Si O Si O O O O O Si O Si O O O O Hf O Hf O Hf O O Hf O Hf Hf O O Hf O O O Hf O Hf O Hf O O O Hf O Hf O Hf Hf O Hf O O O O O O O O O O O O Hf O O O O Hf Hf O O Hf O O O Hf Hf Hf O Hf O O Hf O O O Ba O Ba O O O O O O Ba Yb Ba O Ba Yb O Ba", "tags": "01101100010001111011011010111101100111011111110010010011101000001100010021211111222212222112121221111122111221211121212122121212122221222111221111111111111111111", "positions_angstrom": [[5.265, 9.789, 6.475], [7.481, 5.795, 9.52], [2.7, 7.53, 16.936], [4.364, 3.748, 6.88], [1.971, 4.696, 10.967], [3.61, 6.24, 13.506], [2.082, 4.79, 7.53], [4.171, 7.804, 8.488], [0.012, 1.104, 7.202], [1.558, 8.844, 10.832], [4.382, 6.175, 8.208], [0.307, 8.926, 6.21], [2.952, 1.602, 7.685], [10.276, 4.912, 12.067], [0.143, 8.042, 10.897], [8.145, 3.69, 12.959], [6.076, 2.384, 13.911], [5.263, 8.869, 7.852], [7.816, 6.244, 12.762], [10.035, 7.964, 12.333], [6.665, 4.502, 9.001], [3.085, 8.623, 11.358], [1.786, 2.905, 9.389], [0.81, 10.486, 6.314], [0.997, 0.447, 14.144], [8.231, 9.89, 6.447], [3.792, 6.372, 16.556], [6.451, 7.012, 12.122], [3.501, 4.6, 13.08], [1.184, 0.808, 12.526], [0.596, 0.721, 8.7], [7.118, 2.414, 12.7], [1.334, 9.381, 14.348], [3.448, 6.298, 5.839], [4.139, 8.991, 5.549], [5.225, 6.201, 12.745], [2.63, 0.866, 11.803], [6.535, 2.702, 11.132], [2.056, 1.378, 9.018], [3.152, 7.509, 12.49], [9.386, 8.582, 9.946], [10.157, 0.795, 14.984], [6.63, 6.855, 10.434], [7.915, 1.043, 12.63], [0.447, 5.087, 10.546], [3.216, 2.356, 12.005], [1.498, 8.148, 5.419], [10.365, 4.466, 9.007], [8.647, 4.98, 12.172], [6.758, 9.815, 5.789], [2.825, 8.132, 7.63], [5.767, 3.475, 9.935], [8.307, 6.558, 8.3], [2.994, 7.885, 6.022], [4.008, 8.226, 10.052], [2.75, 0.612, 10.195], [3.257, 3.957, 11.626], [8.932, 0.849, 6.839], [0.467, 6.639, 10.152], [9.318, 9.075, 5.521], [3.603, 5.219, 7.1], [0.397, 2.699, 7.092], [4.455, 2.186, 7.486], [5.073, 0.924, 6.65], [4.459, 4.194, 10.551], [8.451, 5.063, 10.567], [5.297, 2.321, 8.886], [10.45, 8.149, 7.629], [1.056, 3.74, 8.2], [3.523, 10.026, 12.185], [9.045, 8.014, 8.458], [8.076, 9.159, 7.88], [2.196, 5.687, 24.521], [4.366, 6.67, 14.995], [9.192, 5.687, 24.518], [9.163, 8.588, 19.313], [7.724, 7.314, 18.645], [4.054, 5.746, 20.454], [0.178, 2.353, 19.864], [7.229, 0.511, 20.457], [9.185, 2.877, 24.577], [2.191, 0.436, 24.527], [0.443, 1.728, 24.155], [0.447, 0.475, 22.571], [9.223, 3.471, 18.971], [9.198, 9.566, 23.058], [9.197, 0.438, 24.529], [0.442, 3.201, 22.769], [3.944, 6.977, 24.153], [7.473, 9.834, 18.889], [5.851, 4.528, 20.933], [5.693, 8.126, 24.58], [7.456, 5.958, 20.367], [5.689, 0.436, 24.514], [2.086, 8.597, 18.507], [7.452, 0.469, 22.571], [2.195, 4.314, 23.05], [9.219, 4.66, 20.844], [0.313, 7.519, 18.818], [2.514, 1.543, 20.107], [5.922, 3.25, 18.995], [5.728, 9.722, 21.014], [9.189, 4.312, 23.051], [7.43, 5.723, 22.571], [0.515, 6.053, 20.365], [3.968, 0.127, 20.417], [3.142, 4.943, 16.642], [5.687, 4.316, 23.054], [2.196, 2.879, 24.578], [0.48, 4.731, 18.817], [2.194, 8.129, 24.579], [5.626, 6.976, 20.178], [4.007, 4.127, 19.18], [9.523, 2.588, 17.236], [7.448, 8.447, 22.768], [2.107, 9.644, 20.833], [5.689, 5.684, 24.532], [9.19, 10.042, 20.9], [3.932, 0.467, 22.566], [1.952, 2.67, 17.42], [5.695, 9.558, 23.05], [5.686, 2.877, 24.578], [5.926, 2.645, 17.196], [3.945, 8.443, 22.76], [9.192, 7.205, 20.766], [3.939, 1.727, 24.147], [2.086, 3.326, 19.225], [3.941, 3.191, 22.752], [2.104, 4.604, 20.958], [7.443, 6.976, 24.155], [0.447, 8.447, 22.758], [0.448, 5.724, 22.566], [7.436, 3.197, 22.759], [0.606, 0.544, 20.468], [0.447, 6.98, 24.149], [2.196, 9.565, 23.052], [3.948, 5.72, 22.569], [5.908, 8.344, 18.363], [0.141, 10.103, 18.748], [6.126, 9.048, 16.562], [7.439, 1.73, 24.149], [9.199, 8.127, 24.581], [7.486, 4.651, 18.782], [2.486, 6.924, 19.962], [7.639, 1.13, 15.753], [2.238, 10.093, 17.266], [7.234, 6.8, 15.483], [9.663, 6.647, 15.413], [2.062, 6.199, 14.219], [2.161, 1.259, 14.955], [6.471, 8.536, 12.531], [5.381, 1.5, 19.944], [5.104, 6.631, 17.494], [0.652, 4.692, 15.988], [0.778, 1.061, 16.89], [3.772, 9.455, 15.232], [4.101, 9.218, 18.974], [4.06, 2.987, 15.368], [0.48, 7.516, 14.112], [7.78, 2.244, 19.692], [7.218, 10.119, 10.828]]}, "structure_after_r2SCAN": {"cell_angstrom": [10.5, 10.5, 30.0], "elements": "Si Si O O O Si O Si Si O O Si O O Si O O O O O O Si O O Si Si Si Si O O O Si O O O O Si O Si O O O O O Si O O O Si O O Si O Si O O Si O O O Si O Si O O O O O Si O Si O O O O Hf O Hf O Hf O O Hf O Hf Hf O O Hf O O O Hf O Hf O Hf O O O Hf O Hf O Hf Hf O Hf O O O O O O O O O O O O Hf O O O O Hf Hf O O Hf O O O Hf Hf Hf O Hf O O Hf O O O Ba O Ba O O O O O O Ba Yb Ba O Ba Yb O Ba", "tags": "01101100010001111011011010111101100111011111110010010011101000001100010021211111222212222112121221111122111221211121212122121212122221222111221111111111111111111", "positions_angstrom": [[5.265, 9.789, 6.475], [7.499, 5.786, 9.518], [3.14, 7.762, 16.79], [4.364, 3.748, 6.88], [2.003, 4.692, 10.987], [3.797, 6.235, 13.492], [2.082, 4.79, 7.53], [4.171, 7.804, 8.488], [0.012, 1.104, 7.202], [1.618, 8.826, 10.805], [4.382, 6.175, 8.208], [0.307, 8.926, 6.21], [2.952, 1.602, 7.685], [10.29, 4.865, 12.054], [0.186, 8.042, 10.899], [8.12, 3.699, 12.984], [6.189, 2.136, 13.858], [5.263, 8.869, 7.852], [7.883, 6.263, 12.752], [10.162, 7.981, 12.372], [6.665, 4.502, 9.001], [3.138, 8.612, 11.356], [1.782, 2.903, 9.392], [0.81, 10.486, 6.314], [1.238, 0.488, 14.08], [8.231, 9.89, 6.447], [4.138, 6.5, 16.543], [6.541, 7.05, 12.103], [3.633, 4.59, 13.053], [1.293, 0.81, 12.448], [0.596, 0.721, 8.7], [7.21, 2.35, 12.645], [1.688, 9.453, 14.29], [3.448, 6.298, 5.839], [4.139, 8.991, 5.549], [5.279, 6.224, 12.596], [2.746, 0.872, 11.746], [6.534, 2.711, 11.13], [2.056, 1.378, 9.018], [3.194, 7.514, 12.51], [9.412, 8.567, 9.952], [10.413, 0.754, 14.967], [6.718, 6.91, 10.418], [8.116, 1.073, 12.402], [0.478, 5.071, 10.552], [3.331, 2.36, 11.917], [1.498, 8.148, 5.419], [10.365, 4.466, 9.007], [8.667, 4.962, 12.172], [6.758, 9.815, 5.789], [2.825, 8.132, 7.63], [5.777, 3.474, 9.928], [8.307, 6.558, 8.3], [2.994, 7.885, 6.022], [4.051, 8.202, 10.051], [2.81, 0.596, 10.141], [3.32, 3.969, 11.604], [8.932, 0.849, 6.839], [0.487, 6.626, 10.172], [9.318, 9.075, 5.521], [3.603, 5.219, 7.1], [0.397, 2.699, 7.092], [4.455, 2.186, 7.486], [5.073, 0.924, 6.65], [4.471, 4.235, 10.486], [8.443, 5.031, 10.573], [5.297, 2.321, 8.886], [10.45, 8.149, 7.629], [1.056, 3.74, 8.2], [3.644, 10.029, 12.107], [9.045, 8.014, 8.458], [8.076, 9.159, 7.88], [2.74, 5.911, 24.306], [4.678, 6.59, 14.945], [9.736, 5.911, 24.302], [9.682, 8.761, 19.139], [8.214, 7.504, 18.49], [4.58, 5.937, 20.242], [0.717, 2.552, 19.705], [7.768, 0.69, 20.256], [9.729, 3.101, 24.362], [2.735, 0.66, 24.312], [0.987, 1.952, 23.94], [0.991, 0.699, 22.356], [9.741, 3.649, 18.846], [9.743, 9.79, 22.842], [9.741, 0.662, 24.313], [0.986, 3.425, 22.553], [4.488, 7.2, 23.938], [8.002, 10.03, 18.672], [6.398, 4.736, 20.738], [6.238, 8.35, 24.365], [7.99, 6.155, 20.183], [6.234, 0.66, 24.298], [2.598, 8.835, 18.369], [7.996, 0.693, 22.356], [2.739, 4.538, 22.834], [9.748, 4.857, 20.67], [0.842, 7.716, 18.671], [3.045, 1.758, 19.892], [6.463, 3.448, 18.866], [6.265, 9.927, 20.806], [9.733, 4.536, 22.836], [7.974, 5.947, 22.356], [1.054, 6.243, 20.167], [4.5, 0.363, 20.225], [3.432, 5.111, 16.811], [6.231, 4.54, 22.838], [2.74, 3.103, 24.362], [0.976, 4.912, 18.64], [2.738, 8.353, 24.364], [6.162, 7.176, 20.048], [4.557, 4.252, 19.066], [9.982, 2.73, 17.132], [7.992, 8.671, 22.553], [2.649, 9.866, 20.639], [6.233, 5.908, 24.316], [9.721, 10.228, 20.7], [4.476, 0.691, 22.35], [2.401, 2.762, 17.254], [6.239, 9.782, 22.835], [6.231, 3.101, 24.362], [6.37, 2.887, 17.051], [4.489, 8.667, 22.545], [9.714, 7.394, 20.581], [4.483, 1.951, 23.932], [2.62, 3.544, 18.989], [4.485, 3.415, 22.537], [2.638, 4.81, 20.744], [7.987, 7.2, 23.94], [0.991, 8.671, 22.543], [0.992, 5.948, 22.351], [7.981, 3.421, 22.543], [1.155, 0.754, 20.279], [0.991, 7.204, 23.934], [2.74, 9.789, 22.836], [4.492, 5.944, 22.354], [6.386, 8.53, 18.268], [0.665, 10.276, 18.583], [6.549, 9.157, 16.432], [7.984, 1.954, 23.934], [9.743, 8.35, 24.365], [8.028, 4.841, 18.608], [3.02, 7.12, 19.782], [7.948, 1.157, 15.785], [2.789, 10.325, 17.133], [7.586, 6.82, 15.51], [10.002, 6.738, 15.391], [2.317, 6.193, 14.293], [2.386, 1.399, 14.795], [6.55, 8.564, 12.55], [5.936, 1.676, 19.736], [5.47, 6.798, 17.466], [0.971, 4.718, 15.879], [1.182, 1.165, 16.78], [4.211, 9.597, 15.039], [4.61, 9.418, 18.828], [4.344, 3.111, 15.371], [0.806, 7.596, 14.076], [8.304, 2.442, 19.562], [7.164, 10.128, 10.751]]}, "run_times": ["melt and quench of 2 cells with the learned potential PET-MAD, 64 runs (161 atoms): 2,278 to 5,481 s each on 4 vCPUs (AMD EPYC, Intel Xeon).", "r²SCAN relaxation in VASP, 127 runs (161 atoms): 1,347 to 9,140 s each on 16 vCPUs (AMD EPYC, Intel Xeon).", "HSE06 single point in VASP, 4 runs (161 atoms): 1,898 to 2,344 s each on 16 vCPUs (AMD EPYC)."]}